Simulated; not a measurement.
{"formula": "Rb2VCl4F2", "space_group": "C2/m", "property": "refractive index and optical absorption", "method": {"name": "r²SCAN+U+rVV10 by independent particles, moved to HSE06's gap, without excitons, local fields, phonons or spin–orbit coupling", "program": "dft", "known_error": "We have no test on magnets, and in our tests on 54 other crystals with direct gaps over 1.2 eV, it missed the refractive index measured below the gap by 3% on average."}, "notes": ["In a magnet one shift for all transitions is crude, and those within an ion's own shell, which colour many such crystals, are missing.", "The onsets share the error of HSE06's gap. In our tests on 44 magnetic insulators of 3d metals, HSE06 missed the measured gap, mostly an edge of absorption, by 0.7 eV on average, and was usually too wide.", "The remaining notes are on the crystal's structure and ground state.", "In our tests on five chlorides and bromides, the gap in r²SCAN with a U was up to 1.5 eV too narrow. We have tested no fluoride, whose gap may be several eV too narrow.", "r²SCAN+U+rVV10 can choose the wrong magnetic order, or give one to a crystal that really has none.", "A U can give moments to a compound with one d electron that really has none, as it does the metal SrVO₃, and VO₂, whose ions really pair."], "structure": {"cell": {"a": 8.958, "b": 9.88, "c": 6.651, "beta": 132.01}, "sites": [["Rb", "4g", 0, 0.2201, 0], ["V", "2c", 0, 0, 0.5], ["Cl", "4h", 0, 0.2383, 0.5], ["Cl", "4i", 0.2752, 0, 0.9692], ["F", "4i", 0.1622, 0, 0.4331]], "relaxed_in": "r²SCAN+U+rVV10 (U = 1 eV on V)", "starting_structure": "a calculated one, made by putting other elements into a structure from the Materials Project or the Crystallography Open Database and relaxing it with the learned potential PET-OMat"}, "values": {"refractive_index_at_long_wavelengths": 1.73, "electronic_permittivity": 2.99, "refractive_index_at_589_nm": 1.77, "refractive_index_at_589_nm_by_polarisation": {"at 9° from a": 1.69, "along b": 1.8, "nearly perpendicular to the ab plane": 1.81}, "birefringence_at_long_wavelengths": 0.095, "birefringence_at_589_nm": 0.119, "abbe_number": 22, "onset_of_direct_absorption_at_1_per_μm_eV": 3.65, "onset_above_band_gap_eV": 0.64, "onset_of_direct_absorption_at_10_per_μm_eV": 3.9, "direct_absorption_at_589_nm_per_μm": 0, "efficiency_of_an_ideal_solar_cell_0.5_μm_thick_by_direct_absorption_percent": 0.9}, "ground_state": {"method": "r²SCAN+U+rVV10", "program": "dft", "energy_above_hull_meV_per_atom": 0, "magnetic_order": "antiferromagnetic"}, "notes_on_the_results": {"notes": ["Every transition is moved up by 1.33 eV, which makes the least direct gap 3.01 eV, as in HSE06. That is also its band gap.", "The transition across r²SCAN+U+rVV10's least direct gap is forbidden or nearly so: its Kane energy 2|p|²/m is under 0.01 eV. The first transition at that point whose mean Kane energy is 1 eV or more lies 2.80 eV higher.", "Direct absorption that is under 1 per μm, but can still matter in a thick piece, begins at the least direct gap of 3.01 eV.", "Some polarisation reaches 1 per μm at 3.59 eV, and at 3.78 eV all of them do, a spread of 0.18 eV. The first polarisation lies at 5° from c and the last along b, 90° apart. In between, the strongest absorption falls back to 1.3 per μm, at 3.77 eV.", "Up to 10 eV, the mean ε₂, smoothed by 0.1 eV, has 6 peaks, of which the lowest in energy and the most prominent are 0.82 at 4.0 eV, 2.9 at 5.8 eV, 3.6 at 6.9 eV and 2.0 at 7.7 eV.", "Sunlight (AM1.5G) offers 1.8 mA/cm² above the band gap of 3.01 eV, of which a film 500 nm thick on a mirror, with no reflection at its front, absorbs 0.4. With only the radiative loss of a perfect absorber with that gap, a film's efficiency would be 0.9%."]}, "run_times": {"this_property": ["HSE06 single point with band energies (18 atoms, 18 k-points, bands at 5 k-points, spin-polarised): 37 s on 16 vCPUs (AMD EPYC).", "r²SCAN+U+rVV10 single point with independent-particle optics (18 atoms, 100 k-points, 50-point k-mesh for the optics, 164 bands, k·p interpolation between the k-points, spin-polarised): 62 s on 16 vCPUs (AMD EPYC).", "r²SCAN+U+rVV10 single point with independent-particle optics (18 atoms, 100 k-points, 1 k-point for the optics, 42 empty bands, spin-polarised): 85 s on 16 vCPUs (AMD EPYC).", "Together these used 49 vCPU-minutes."]}}